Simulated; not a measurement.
{"formula": "Al3BC3", "space_group": "P6_3cm", "property": "point defect", "of": {"defect": "C on B's site", "site": ["B", "4b", "1/3", "2/3", 0.2608]}, "method": {"name": "r²SCAN supercell at one k-point, searched from several starting structures in PBEsol, corrected for its size, and set against HSE06's band edges", "program": "VASP 6.6.1, with our DFT code for the band edges and the permittivity, and pydefect 0.10.1 for the correction"}, "notes": ["The remaining notes are on the crystal's structure and ground state.", "The gap in r²SCAN is typically 20 to 30% too narrow, by our tests."], "caution": "Some of these results are doubtful; see the notes after them.", "structure": {"cell": {"a": 5.901, "c": 15.854}, "sites": [["Al", "2a", 0, 0, 0], ["Al", "4b", "1/3", "2/3", 0.0288], ["Al", "6c", 0.3201, 0, 0.1442], ["Al", "6c", 0.3474, 0, 0.8894], ["B", "2a", 0, 0, 0.2767], ["B", "4b", "1/3", "2/3", 0.2608], ["C", "2a", 0, 0, 0.186], ["C", "2a", 0, 0, 0.3665], ["C", "4b", "1/3", "2/3", 0.1702], ["C", "4b", "1/3", "2/3", 0.3512], ["C", "6c", 0.3331, 0, 0.0169]], "relaxed_in": "r²SCAN", "starting_structure": "a calculated one from the Alexandria database"}, "values": {"host_band_gap_eV": 2.58, "stable_charges": null, "transition_levels": [{"charges": "+1/0", "above_valence_band_eV": null, "below_conduction_band_eV": null}], "formation_energy_with_fermi_level_at_valence_band_top_eV": {"+1": -0.22, "0": null}, "formation_energy_with_fermi_level_in_mid_gap_eV": 1.07, "growth_for_these_energies": {"favours_the_defect": "most", "chemical_potentials_from_elements_at_0_K_eV": {"C": 0.0, "B": -0.38}, "in_equilibrium_with": ["elemental C", "solid Al₄C₃ from the Materials Project"]}, "opposite_growth": {"chemical_potentials_from_elements_at_0_K_eV": {"C": -0.27, "B": -0.09}, "in_equilibrium_with": ["solid B₄C from the Materials Project", "solid Al₃BC from our own calculations"], "adds_to_formation_energy_eV": 0.56}, "unpaired_electrons": {"+1": 0, "0": 1}}, "ground_state": {"method": "r²SCAN", "program": "our DFT code", "energy_above_hull_meV_per_atom": 0, "magnetic_order": "none"}, "notes_on_the_results": {"notes": ["Charges from +1 to −3 were calculated, in a supercell of 126 atoms whose images lie 10.2 Å apart. There, at one mean-value k-point, away from Γ, VASP relaxed 15 defect structures with PBEsol, and then, with r²SCAN, the best at each charge that the defect held. A relaxation stops, often at its first step in the second functional, once it is predicted to gain under 4 meV more in the first or 8 meV in the second, and that gain is counted. One that runs out of steps may have up to 50 meV left. The size correction (after Kumagai and Oba) uses a static permittivity of 8.8 to 16.7 by axis. Of two sites it is on the one that is lowest at a charge of +1, by 0.13 eV in PBEsol. Its other charges were started only there, and on another site its levels may differ.", "Aligned by the mean electrostatic potential, HSE06's valence-band top lies 0.43 eV below r²SCAN's, and its conduction-band bottom 0.04 eV above r²SCAN's, whose gap is 2.10 eV with the supercell's settings. Unless it is said below, a deep level stays put while those edges move, so its depth changes by that edge's shift.", "At a charge of +1, it has 2 C at 1.32 Å, where B had 2 C at 1.43 Å. At a charge of −2, with one unpaired electron and 42% of the atoms' spin on one C, it has 2 C at 1.51 Å and 1 B at 1.73 Å, where B had 2 C at 1.43 Å, and lies 0.8 Å off the site, and one B atom has moved 0.8 Å towards the defect's site. At a charge of −3, it has 2 C at 1.57 Å and 1 B at 1.62 Å, where B had 2 C at 1.43 Å, and lies 0.9 Å off the site, and one B atom has moved 0.9 Å towards the defect's site. At a charge of 0 the defect has the localised electron. 33% of its orbital is on one C, with 6% on another C nearby. The first C's 2 bonds to C, of 1.32 Å, lengthen by 0.03 Å.", "The following capture's numbers are only for information, and aren't settled, since the energy of one of its two charges isn't. At a charge of 0 the defect can capture a hole from the valence-band top, which frees 2.16 eV. The atoms then move, by 0.9 amu^½ Å in mass-weighted distance, and give 0.39 eV to phonons, so the emission peaks at 1.77 eV. Of that relaxation, 0.12 eV is the correction for the cell's size, mostly for the ions' polarisation beyond it. The motion and its forces are only those within the cell. By the forces that set off that motion, the phonons' mean energy is 98 meV, and so the Huang–Rhys factor is 4.0. That makes the band 0.46 eV wide at half its height in the cold, and 0.47 eV at 300 K. The two states' parabolas cross 2.0 eV up, which is the classical barrier to capture without light. Any error in HSE06's gap passes into these energies.", "At a charge of 0 the electron is loosely trapped. In our tests such ones came out up to 1.1 eV deeper than in HSE06, so that charge's energy and levels aren't settled. The closed shell at a charge of −1 came out unstable beside a stable open one, from whose structure it wasn't started. So a lower form or spin of it may have been missed, and its energy and levels aren't settled. Whether a charge more negative than 0 is stable isn't known, since that turns on an energy that this method can't give.", "These numbers aren't settled, and are only for information. The charges that came out stable are +1, 0, −2 and −3. With the Fermi level at the valence-band top, the formation energy came out at 1.95 eV at a charge of 0, 4.54 eV at −1, 6.79 eV at −2 and 9.35 eV at −3. A localised carrier's energy is from an orbital of the distorted cell without it, and moves with its band edge from r²SCAN to HSE06. Counted from the valence-band top, the runs put the level (+1/0) at 2.16 eV, the level (0/−2) at 2.42 eV and the level (−2/−3) at 2.55 eV.", "With the Fermi level less than 0.22 eV above the valence-band top its energy is below zero, so it would form until it had pushed the Fermi level back.", "Only the nearest neighbours are listed, so longer bonds may be left out. HSE06 often makes so wide a gap too narrow, by a few tenths of an eV or, in the widest, by over 2 eV, so levels may lie further from one edge or both than is given, and one just inside the true gap may be missed. The edges' error also passes into the formation energies of charged states, and of those with a shallow or localised carrier."], "on_the_method": {"known_error": "This sort of defect wasn't checked systematically, but donors' levels deeper than 0.1 eV were 0.4 eV from measured ones on average, and anion vacancies' 0.6 eV; formation energies were 0.5 eV off for Schottky and Frenkel pairs, nearly all in halides, and a like calculation of neutral oxygen vacancies was 0.8 eV off."}}, "run_times": {"this_property": ["Our DFT code, r²SCAN single point (42 atoms, 32 k-points): 20 s on 4 vCPUs (Intel Xeon).", "Our DFT code, HSE06 single point with band energies (42 atoms, 32 k-points, bands at 1 k-point): 2.8 min on 16 vCPUs (Intel Xeon).", "Our DFT code, r²SCAN single point with band energies (42 atoms, 50 k-points, bands at 4 k-points): 18 s on 16 vCPUs (Intel Xeon).", "Our DFT code, r²SCAN DFPT Γ-point phonons, permittivity and Born charges with their ground state (42 atoms, 50 k-points, further k-points of its own for the field's response): 4.0 min on 16 vCPUs (Intel Xeon).", "pydefect, finite-size charge corrections, 20 runs: 2 to 8 s each on 4 vCPUs (AMD EPYC), summing to 84 s.", "Its runs, timed or not, include those on the perfect crystal, and any on an element, but not those behind its hull of competing phases."]}}